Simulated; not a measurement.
{"material": "amorphous Zn₀.₈Ta₀.₂O₁.₃ on InSb", "family": "amorphous insulators on silicon, germanium and other cubic channels", "design": {"channel": "InSb", "host": "Zn", "guest": "Ta", "share": 0.2, "nitrogen": 0}, "what": "one cell of amorphous Zn₀.₈Ta₀.₂O₁.₃", "formula": "Ta10Zn40O65", "method": "Quenched from the melt with the learned potential PET-MAD, which also gave the vibrations, and relaxed with its cell in r²SCAN (our DFT code). The gap with vibrations is from one snapshot, so its difference from the gap at rest is noisy. A gap is at Γ. It passes over one filled level for every 20 anions, and up to as many empty ones that are spread over fewer than ten atoms. The optical permittivity is from r²SCAN in VASP.", "check_against_measurements": {"summary": "This method failed its check, against internal photoemission from one group on 12 channels and photoemission from seven groups on silicon. Between channels, a change in the insulator's conduction edge over the channel's valence edge was 0.68 eV off (root mean square), where 0.5 was allowed and predicting no change gives 0.70. A change of insulator was 0.69 eV off for electrons, against 0.64, and 0.87 for holes, against 0.92. Without silica, both were about twice as far off as predicting no change. Against internal photoemission, the conduction edges of insulators other than silica lay 0.5 eV too low on silicon, on average, and 0.5 eV too high on germanium. Barriers for holes were 0.7 eV too high on average, and Al₂O₃'s and HfO₂'s on silicon 0.9 to 2.3 eV too high. Nine of the alloy channels weren't compared, SiGe among them. The channel's gap, which the barrier for electrons subtracts, is unchecked, as are the density, the permittivity and the bonds.", "properties": {}}, "caveats": ["By our own rule, a cell is partly crystallised if its cations' strongest Bragg peak is over half a perfect crystal's. Glassy ones have 0.15 to 0.4 of it, and some lie between.", "The hybrid's gaps of these glasses can miss those of real films by about 2 eV either way. Silica's is 9.9 eV against a measured 8.9 (Afanas'ev and Stesmans, 2000)."], "quench_ps": 15.9, "partly_crystallised": false, "density_g_cm3": 6.395, "optical_permittivity_zz": 4.129, "gap_ev": {"r2scan": 2.423, "hse06": 3.658, "dielectric_dependent_pbe0": 4.314, "dielectric_dependent_pbe0_with_vibrations": 4.189}, "cations": {"Ta": {"anions_around": 5.8, "median_bond_angstrom": 1.962}, "Zn": {"anions_around": 4.175, "median_bond_angstrom": 1.995}}, "largest_force_left_ev_angstrom": 0.046, "structure_from_learned_potential": {"lattice_angstrom": [[11.229, 0.0, 0.0], [0.0, 11.229, 0.0], [0.0, 0.0, 11.229]], "sites_fractional": [["O", 0.3281, 0.5602, 0.0716], ["Ta", 0.3945, 0.0074, 0.521], ["O", 0.8018, 0.8897, 0.6027], ["O", 0.8549, 0.731, 0.7735], ["Zn", 0.9229, 0.2379, 0.8523], ["O", 0.6296, 0.2896, 0.7355], ["Zn", 0.034, 0.5995, 0.3594], ["Zn", 0.5123, 0.1545, 0.0779], ["Zn", 0.4753, 0.3372, 0.8156], ["Zn", 0.8661, 0.0561, 0.6147], ["O", 0.9687, 0.3206, 0.1515], ["Zn", 0.5839, 0.6039, 0.8668], ["O", 0.1208, 0.5146, 0.2104], ["Zn", 0.922, 0.7417, 0.6095], ["O", 0.256, 0.6494, 0.7569], ["Zn", 0.786, 0.0423, 0.9119], ["Zn", 0.0252, 0.6085, 0.0878], ["Zn", 0.6048, 0.7737, 0.2877], ["O", 0.7002, 0.1142, 0.5242], ["Zn", 0.7041, 0.9944, 0.1806], ["O", 0.16, 0.4456, 0.8903], ["O", 0.6158, 0.5981, 0.3224], ["Zn", 0.9272, 0.0954, 0.3428], ["O", 0.336, 0.0624, 0.9302], ["O", 0.7044, 0.4006, 0.1735], ["Zn", 0.6971, 0.3275, 0.8976], ["O", 0.9488, 0.7452, 0.4303], ["O", 0.4307, 0.35, 0.1969], ["Zn", 0.8195, 0.4163, 0.3743], ["O", 0.7231, 0.8991, 0.3259], ["O", 0.5682, 0.7636, 0.7917], ["Zn", 0.2399, 0.1475, 0.0527], ["O", 0.9529, 0.2224, 0.5783], ["O", 0.2, 0.3069, 0.1293], ["O", 0.168, 0.0896, 0.6829], ["O", 0.4473, 0.5096, 0.8134], ["O", 0.8988, 0.9269, 0.9819], ["Zn", 0.3412, 0.7271, 0.372], ["Zn", 0.6224, 0.1247, 0.6936], ["O", 0.6376, 0.1624, 0.2209], ["Zn", 0.4471, 0.6888, 0.0958], ["Zn", 0.0779, 0.3517, 0.0115], ["Zn", 0.0683, 0.0444, 0.8239], ["O", 0.3801, 0.5571, 0.3203], ["Ta", 0.6406, 0.2059, 0.3861], ["Ta", 0.5252, 0.5309, 0.4528], ["Zn", 0.1759, 0.3055, 0.7909], ["O", 0.4284, 0.6739, 0.5179], ["O", 0.0079, 0.0194, 0.5026], ["O", 0.7977, 0.2114, 0.9731], ["O", 0.5386, 0.2892, 0.9734], ["Ta", 0.3063, 0.4598, 0.2093], ["O", 0.5809, 0.9878, 0.0633], ["O", 0.6227, 0.5636, 0.5783], ["Zn", 0.0982, 0.5755, 0.7818], ["Ta", 0.0823, 0.3376, 0.2773], ["O", 0.8718, 0.0534, 0.1788], ["O", 0.1702, 0.7177, 0.372], ["O", 0.4883, 0.1205, 0.4037], ["O", 0.0915, 0.2028, 0.9077], ["Ta", 0.0981, 0.857, 0.4384], ["Ta", 0.9748, 0.4042, 0.6052], ["O", 0.9887, 0.7682, 0.1533], ["Zn", 0.8608, 0.5796, 0.8692], ["Zn", 0.9739, 0.8059, 0.8789], ["O", 0.1425, 0.3272, 0.6053], ["O", 0.3671, 0.1011, 0.1721], ["O", 0.0853, 0.8194, 0.6018], ["O", 0.8182, 0.4239, 0.5477], ["Zn", 0.53, 0.9084, 0.9101], ["O", 0.0288, 0.9403, 0.301], ["Zn", 0.5498, 0.4129, 0.0916], ["O", 0.7161, 0.4932, 0.8361], ["Zn", 0.3295, 0.2988, 0.5758], ["Zn", 0.3033, 0.5457, 0.9031], ["O", 0.4408, 0.7942, 0.2436], ["Zn", 0.6897, 0.935, 0.4868], ["Zn", 0.2148, 0.8136, 0.7138], ["O", 0.352, 0.9042, 0.6623], ["O", 0.3355, 0.2736, 0.7483], ["Zn", 0.3657, 0.5614, 0.6603], ["O", 0.0754, 0.1903, 0.3578], ["Ta", 0.9922, 0.9342, 0.1276], ["Ta", 0.1078, 0.1559, 0.5423], ["O", 0.2457, 0.3519, 0.3412], ["Zn", 0.7209, 0.8391, 0.747], ["O", 0.1278, 0.8855, 0.8486], ["Zn", 0.6938, 0.4362, 0.668], ["O", 0.6518, 0.996, 0.8102], ["O", 0.4041, 0.4415, 0.5444], ["O", 0.9403, 0.3852, 0.7684], ["O", 0.2797, 0.1589, 0.4835], ["Zn", 0.802, 0.2509, 0.1476], ["O", 0.8124, 0.239, 0.3473], ["O", 0.0122, 0.4257, 0.41], ["Zn", 0.3365, 0.0968, 0.7686], ["O", 0.4, 0.8286, 0.0024], ["O", 0.5954, 0.3624, 0.4173], ["O", 0.0253, 0.6461, 0.9192], ["O", 0.5221, 0.8994, 0.4984], ["Zn", 0.8517, 0.7722, 0.2924], ["O", 0.8575, 0.5636, 0.2893], ["O", 0.9029, 0.0799, 0.7801], ["Ta", 0.7418, 0.5709, 0.1609], ["O", 0.2571, 0.9293, 0.441], ["O", 0.5836, 0.5838, 0.0532], ["Zn", 0.4251, 0.9401, 0.1506], ["O", 0.731, 0.742, 0.1631], ["O", 0.0185, 0.5668, 0.6283], ["O", 0.138, 0.9924, 0.0767], ["Zn", 0.2557, 0.9084, 0.9599], ["O", 0.4578, 0.1052, 0.643], ["Zn", 0.3508, 0.2035, 0.31], ["Zn", 0.4837, 0.784, 0.6414], ["O", 0.8573, 0.5506, 0.045]]}, "structure_after_r2scan": {"lattice_angstrom": [[11.465, 0.254, 0.012], [0.254, 11.127, 0.15], [0.012, 0.15, 11.13]], "sites_fractional": [["O", 0.3231, 0.5661, 0.0731], ["Ta", 0.392, 0.003, 0.5284], ["O", 0.8037, 0.8888, 0.6011], ["O", 0.8602, 0.7263, 0.7745], ["Zn", 0.9212, 0.2429, 0.8496], ["O", 0.6284, 0.2887, 0.7326], ["Zn", 0.0473, 0.6011, 0.3689], ["Zn", 0.5123, 0.1571, 0.0841], ["Zn", 0.4738, 0.3372, 0.8086], ["Zn", 0.8675, 0.0516, 0.6156], ["O", 0.9728, 0.3223, 0.15], ["Zn", 0.5827, 0.6027, 0.8654], ["O", 0.1196, 0.5182, 0.214], ["Zn", 0.9245, 0.7402, 0.6078], ["O", 0.2535, 0.6448, 0.7548], ["Zn", 0.7901, 0.0453, 0.9095], ["Zn", 0.0199, 0.6085, 0.0893], ["Zn", 0.6014, 0.775, 0.2812], ["O", 0.7028, 0.1109, 0.5236], ["Zn", 0.7056, 0.992, 0.1786], ["O", 0.1689, 0.4411, 0.8899], ["O", 0.6068, 0.5976, 0.316], ["Zn", 0.9291, 0.1018, 0.3433], ["O", 0.322, 0.0654, 0.9335], ["O", 0.7045, 0.3989, 0.1614], ["Zn", 0.69, 0.3263, 0.8986], ["O", 0.9554, 0.743, 0.4286], ["O", 0.4286, 0.3501, 0.1982], ["Zn", 0.8192, 0.4145, 0.3767], ["O", 0.7219, 0.8867, 0.3243], ["O", 0.5741, 0.7659, 0.7896], ["Zn", 0.2363, 0.1442, 0.0624], ["O", 0.9573, 0.2289, 0.5832], ["O", 0.1997, 0.3069, 0.1332], ["O", 0.1726, 0.0867, 0.6871], ["O", 0.4494, 0.5123, 0.8142], ["O", 0.9043, 0.9266, 0.9808], ["Zn", 0.341, 0.7338, 0.3711], ["Zn", 0.621, 0.1229, 0.6921], ["O", 0.637, 0.1589, 0.2236], ["Zn", 0.4434, 0.6884, 0.0947], ["Zn", 0.0803, 0.3522, 0.0085], ["Zn", 0.0689, 0.0452, 0.8266], ["O", 0.3773, 0.5569, 0.3227], ["Ta", 0.6383, 0.2059, 0.3862], ["Ta", 0.5245, 0.5319, 0.4507], ["Zn", 0.1803, 0.3014, 0.7907], ["O", 0.4241, 0.676, 0.5183], ["O", 0.0107, 0.0236, 0.5097], ["O", 0.8, 0.2123, 0.9712], ["O", 0.5353, 0.2893, 0.9723], ["Ta", 0.3049, 0.4639, 0.2133], ["O", 0.5792, 0.9873, 0.065], ["O", 0.6173, 0.5691, 0.5768], ["Zn", 0.1016, 0.5737, 0.7804], ["Ta", 0.0838, 0.3397, 0.2753], ["O", 0.8682, 0.055, 0.176], ["O", 0.175, 0.7203, 0.3719], ["O", 0.4901, 0.1327, 0.4127], ["O", 0.0861, 0.2058, 0.9043], ["Ta", 0.1, 0.8587, 0.4405], ["Ta", 0.9744, 0.4092, 0.6055], ["O", 0.9828, 0.7674, 0.1622], ["Zn", 0.8644, 0.5673, 0.8637], ["Zn", 0.9757, 0.8017, 0.8783], ["O", 0.1407, 0.3275, 0.6052], ["O", 0.3692, 0.1021, 0.1755], ["O", 0.0842, 0.8169, 0.6042], ["O", 0.8202, 0.4331, 0.5503], ["Zn", 0.5399, 0.905, 0.9124], ["O", 0.0237, 0.9464, 0.3051], ["Zn", 0.5473, 0.4113, 0.0928], ["O", 0.7155, 0.4908, 0.8348], ["Zn", 0.3183, 0.3086, 0.5629], ["Zn", 0.3043, 0.5439, 0.9037], ["O", 0.4382, 0.7939, 0.2411], ["Zn", 0.6889, 0.9319, 0.4845], ["Zn", 0.2141, 0.8131, 0.7145], ["O", 0.3507, 0.8934, 0.6593], ["O", 0.3373, 0.279, 0.7402], ["Zn", 0.3673, 0.5619, 0.6584], ["O", 0.0782, 0.191, 0.3598], ["Ta", 0.9908, 0.9342, 0.1293], ["Ta", 0.1089, 0.1555, 0.5449], ["O", 0.2439, 0.3535, 0.3453], ["Zn", 0.7254, 0.8363, 0.7487], ["O", 0.1272, 0.8815, 0.851], ["Zn", 0.6925, 0.4374, 0.667], ["O", 0.6599, 0.994, 0.8144], ["O", 0.4104, 0.4392, 0.5441], ["O", 0.9398, 0.3985, 0.7733], ["O", 0.281, 0.1562, 0.4884], ["Zn", 0.809, 0.2505, 0.146], ["O", 0.8114, 0.2392, 0.3454], ["O", 0.0106, 0.4288, 0.4092], ["Zn", 0.338, 0.1037, 0.7726], ["O", 0.4034, 0.8322, 0.9966], ["O", 0.6016, 0.3675, 0.4166], ["O", 0.029, 0.6403, 0.9205], ["O", 0.5232, 0.9002, 0.4935], ["Zn", 0.8481, 0.7588, 0.292], ["O", 0.8407, 0.5652, 0.2894], ["O", 0.9053, 0.0836, 0.7786], ["Ta", 0.7371, 0.5714, 0.1527], ["O", 0.2527, 0.9302, 0.445], ["O", 0.578, 0.5824, 0.0507], ["Zn", 0.4245, 0.9406, 0.1438], ["O", 0.7196, 0.7431, 0.1495], ["O", 0.0234, 0.5689, 0.6248], ["O", 0.1356, 0.9879, 0.0815], ["Zn", 0.254, 0.9074, 0.9584], ["O", 0.4603, 0.0877, 0.6538], ["Zn", 0.3538, 0.2035, 0.3133], ["Zn", 0.4909, 0.7763, 0.6387], ["O", 0.8577, 0.5529, 0.0425]]}, "run_times": ["r²SCAN and HSE06 on the channel's crystal in our DFT code (8 atoms): 59 s on 16 vCPUs (AMD EPYC).", "melt, quench and vibrations of the glass with PET-MAD, 6 runs (115 atoms): 2,824 to 3,117 s each on 4 vCPUs (AMD EPYC).", "r²SCAN relaxation of the glass in our DFT code, 6 runs (115 atoms): 147 to 1,244 s each on 16 vCPUs (AMD EPYC, Intel Xeon).", "levels of the glass in our DFT code, once with HSE06 and twice with dielectric-dependent PBE0, 6 runs (115 atoms): 307 to 850 s each on 16 vCPUs (AMD EPYC, Intel Xeon).", "melt and quench of the insulator on the channel with PET-MAD, 10 runs (307 atoms): 701 to 1,965 s each on 16 vCPUs (AMD EPYC, Intel Xeon).", "r²SCAN relaxation of the stack in our DFT code, 10 runs (307 atoms): 619 to 1,756 s each on 16 vCPUs (AMD EPYC, Intel Xeon)."]}